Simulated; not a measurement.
{"formula": "Na3TiV2O6", "space_group": "C2/m", "property": "electric field gradients and quadrupole couplings", "method": {"name": "r²SCAN+U (U = 1.4 eV on Ti and 1 eV on V)", "program": "dft", "known_error": "In our tests on 74 crystals, none a known magnet or with a U, 83 quadrupole couplings lay typically 10% from the measured ones, but small ones can be far off, and in four salts with nearly degenerate d orbitals Fe's Mössbauer splittings were mostly 1.6 to 3 times too large."}, "notes": ["The gradients are for atoms at rest. Vzz is the tensor's principal value of largest size. A coupling is the size of eQVzz/h, for the isotope's tabulated quadrupole moment Q (Stone, IAEA, INDC(NDS)-0833, 2021). A site's number counts its element's sites in the structure's order.", "The gradients are those of the magnetic state, whose order, uneven filling of the orbitals or slight distortion can give a site a gradient or an asymmetry that the structure's symmetry forbids. Where it makes a site's atoms differ, the largest is given. An NQR line leaves out the hyperfine field of that order, which would split it.", "The remaining notes are on the crystal's structure and ground state.", "In our tests on oxides, the gap in r²SCAN with a U missed measured ones by 0.5 eV on average, and was about as often too wide as too narrow.", "r²SCAN+U can choose the wrong magnetic order, or give one to a crystal that really has none."], "caution": "The crystal's structure or ground state is in some doubt; see the notes after the results.", "values": {"sites": {"Na1": {"Vzz_1e21_V_per_m2": -1.26, "asymmetry": 0.01, "Vzz_axis": "at 40° to its shortest bond (to O)", "isotope": "23Na", "quadrupole_coupling_size_MHz": 3.17, "highest_NQR_line_MHz": 1.59}, "Na2": {"Vzz_1e21_V_per_m2": -1.2, "asymmetry": 0.09, "Vzz_axis": "at 49° to its shortest bond (to O)", "isotope": "23Na", "quadrupole_coupling_size_MHz": 3.02, "highest_NQR_line_MHz": 1.51}, "Ti": {"Vzz_1e21_V_per_m2": 2.31, "asymmetry": 0.3, "isotope": "49Ti", "quadrupole_coupling_size_MHz": 13.8, "highest_NQR_line_MHz": 2.93}, "V": {"Vzz_1e21_V_per_m2": -4.17, "asymmetry": 0.03, "isotope": "51V", "quadrupole_coupling_size_MHz": 5.25, "highest_NQR_line_MHz": 1.12}, "O1": {"Vzz_1e21_V_per_m2": -1.51, "asymmetry": 0.46, "isotope": "17O", "quadrupole_coupling_size_MHz": 0.935, "highest_NQR_line_MHz": 0.27}, "O2": {"Vzz_1e21_V_per_m2": 0.82, "asymmetry": 0.8, "isotope": "17O", "quadrupole_coupling_size_MHz": 0.509, "highest_NQR_line_MHz": 0.139}}}, "structure": {"cell": {"a": 5.292, "b": 8.928, "c": 5.642, "beta": 108.29}, "sites": [["Na", "2a", 0, 0, 0], ["Na", "4g", 0, 0.3287, 0], ["Ti", "2d", 0, 0.5, 0.5], ["V", "4h", 0, 0.1612, 0.5], ["O", "4i", 0.2513, 0, 0.7081], ["O", "8j", 0.2234, 0.339, 0.7025]], "relaxed_in": "r²SCAN+U (U = 1.4 eV on Ti and 1 eV on V)", "starting_structure": "a calculated one from the Alexandria database"}, "ground_state": {"method": "r²SCAN+U", "program": "dft", "energy_above_hull_meV_per_atom": 0, "magnetic_order": "antiferromagnetic"}, "notes_on_the_results": {"notes": ["The remaining notes are on the crystal's structure and ground state.", "The lowest calculated mixture of competing phases rests on the fitted energy of V, with which that metal's compounds are usually off by 0.1 eV for each of its atoms, and seldom by over 0.3. Alloys and other metal-rich compounds of V are left out in r²SCAN+U, and one of them might lower the mixture.", "The electrons with a U may settle in several states, and this is the lowest that a search found in this cell."]}, "run_times": {"this_property": ["r²SCAN+U single point with electric field gradients (24 atoms, 180 k-points, spin-polarised): 21 s on 16 vCPUs (Intel Xeon)."]}}